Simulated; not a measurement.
{"formula": "ErSi", "space_group": "Cmcm", "property": "formation and cohesive energy", "units": {"formation energy": "eV per atom"}, "notes": ["The measured volume is a single paper's, mostly at room temperature, and other papers' can differ from it by 1 or 2%.", "These energies are for 0 K, without zero-point motion, and without spin–orbit coupling unless their method names it.", "The starting structure is a measured one from the Crystallography Open Database, with 4 atoms in the primitive cell.", "Our PAW files hold the 4f electrons of Er in the core, as those of a trivalent ion, so its 4f moments and levels are left out unless a method treats that shell by name.", "A method without structure_from relaxed the crystal itself. Its time sums all of its runs on this crystal, with any search of magnetic orders. A method with structure_from starts from that ground state, whose runs its time leaves out, and so does one with relaxed_again_from, which then relaxes the crystal by its own method. Runs on elements and free atoms, which many crystals share, are mostly left out too. Machines differ, so like runs' times can differ severalfold. K-points are counted before symmetry."], "calculated": {"learned potentials": [{"method": "MACE-MPA-0 (a learned potential that was trained on PBE), at its own relaxed structure and not DFT's", "program": "UPET 0.3.1; MACE 0.3.16; ASE 3.30", "values": {"formation energy": -0.833}, "vCPU_hours": 0.3, "longest_run": "The learned potentials MACE-MPA-0 and PET-OMat, relaxation in each (36 atoms): 45 s on 4 vCPUs (AMD EPYC)", "time_is_shared_with": ["PET-OMat"]}, {"method": "PET-OMat (a learned potential that was trained on PBE), at its own relaxed structure and not DFT's", "program": "UPET 0.3.1; MACE 0.3.16; ASE 3.30", "values": {"formation energy": -0.819}, "vCPU_hours": 0.3, "longest_run": "The learned potentials MACE-MPA-0 and PET-OMat, relaxation in each (36 atoms): 45 s on 4 vCPUs (AMD EPYC)", "time_is_shared_with": ["MACE-MPA-0"]}], "the local density approximation": [{"method": "LDA", "program": "our DFT code", "notes": ["Its PAW files were made for PBE, and in tests two programs' LDA formation energies typically differed by 0.01 eV per atom, and by 0.02 in oxides."], "values": {"formation energy": -0.902}, "volume_above_measured_percent": -3.6, "vCPU_hours": 0.25, "longest_run": "Our DFT code, LDA relaxation (4 atoms, 480 k-points, 5 steps): 55 s on 4 vCPUs (Intel Xeon)"}], "GGAs": [{"method": "AM05", "program": "VASP 6.6.1", "values": {"formation energy": -0.904}, "volume_above_measured_percent": -1.1}, {"method": "BLYP", "program": "our DFT code", "values": {"formation energy": -0.664}, "volume_above_measured_percent": 6.5, "vCPU_hours": 0.28, "longest_run": "Our DFT code, BLYP relaxation (4 atoms, 2,496 k-points, 6 steps): 48 s on 16 vCPUs (Intel Xeon)"}, {"method": "PBE", "program": "VASP 6.6.1", "values": {"formation energy": -0.825}, "volume_above_measured_percent": 2.3}, {"method": "PBE", "program": "our DFT code", "values": {"formation energy": -0.824}, "volume_above_measured_percent": 2.3, "vCPU_hours": 0.11, "longest_run": "Our DFT code, PBE single point with band energies (4 atoms, 576 k-points, bands at 415 k-points): 35 s on 4 vCPUs (Intel Xeon)"}, {"method": "PBEsol", "program": "our DFT code", "values": {"formation energy": -0.897}, "volume_above_measured_percent": -1.0, "vCPU_hours": 0.12, "longest_run": "Our DFT code, PBEsol relaxation (4 atoms, 2,688 k-points, 5 steps): 17 s on 16 vCPUs (AMD EPYC)"}, {"method": "PBEsol", "program": "VASP 6.6.1", "values": {"formation energy": -0.898}, "volume_above_measured_percent": -0.9}, {"method": "revPBE", "program": "our DFT code", "values": {"formation energy": -0.801}, "volume_above_measured_percent": 4.1, "vCPU_hours": 0.16, "longest_run": "Our DFT code, revPBE single point with band energies (4 atoms, 480 k-points, bands at 401 k-points): 27 s on 4 vCPUs (Intel Xeon)"}, {"method": "RPBE", "program": "our DFT code", "values": {"formation energy": -0.791}, "volume_above_measured_percent": 4.8, "vCPU_hours": 0.5, "longest_run": "Our DFT code, RPBE relaxation (4 atoms, 448 k-points, 9 steps): 90 s on 4 vCPUs (Intel Xeon)"}], "GGAs with dispersion forces": [{"method": "BEEF-vdW", "program": "VASP 6.6.1", "values": {"formation energy": -0.802}, "volume_above_measured_percent": 1.6}, {"method": "optB86b-vdW", "program": "VASP 6.6.1", "values": {"formation energy": -0.854}, "volume_above_measured_percent": 0.8}, {"method": "optB88-vdW", "program": "VASP 6.6.1", "values": {"formation energy": -0.799}, "volume_above_measured_percent": 2.1}, {"method": "PBE+D3", "program": "our DFT code", "values": {"formation energy": -0.894}, "volume_above_measured_percent": -1.0, "vCPU_hours": 0.1, "longest_run": "Our DFT code, PBE+D3 relaxation (4 atoms, 2,688 k-points, 4 steps): 13 s on 16 vCPUs (Intel Xeon)"}, {"method": "rev-vdW-DF2", "program": "VASP 6.6.1", "values": {"formation energy": -0.845}, "volume_above_measured_percent": 0.8}, {"method": "revPBE+D3", "program": "our DFT code", "values": {"formation energy": -0.925}, "volume_above_measured_percent": -2.0, "vCPU_hours": 0.21, "longest_run": "Our DFT code, revPBE+D3 relaxation (4 atoms, 448 k-points, 8 steps): 78 s on 4 vCPUs (Intel Xeon)"}, {"method": "rVV10", "program": "VASP 6.6.1", "values": {"formation energy": -0.725}, "volume_above_measured_percent": 3.3}, {"method": "vdW-DF-cx", "program": "VASP 6.6.1", "values": {"formation energy": -0.888}, "volume_above_measured_percent": -0.1}, {"method": "vdW-DF2", "program": "VASP 6.6.1", "values": {"formation energy": -0.587}, "volume_above_measured_percent": 7.7}, {"method": "vdW-DF3-opt2", "program": "VASP 6.6.1", "values": {"formation energy": -0.852}, "volume_above_measured_percent": 0.4}, {"method": "BEEF-vdW, with its ensemble's spread", "program": "VASP 6.6.1", "relaxed_again_from": "r²SCAN", "uncertainty_of_the_calculation": {"formation energy": 0.14}, "values": {"formation energy": -0.802}}], "meta-GGAs": [{"method": "LAK", "program": "VASP 6.6.1", "values": {"formation energy": -0.777}, "volume_above_measured_percent": 3.0}, {"method": "MS2", "program": "VASP 6.6.1", "values": {"formation energy": -0.782}, "volume_above_measured_percent": -0.6}, {"method": "OFR2", "program": "VASP 6.6.1", "notes": ["In our tests this functional took one or more elements, which it isn't run on, to energies that seem too low by over 0.1 eV per atom. A compound could do the same."], "values": {"formation energy": -0.865}, "volume_above_measured_percent": 0.1}, {"method": "revTPSS", "program": "VASP 6.6.1", "notes": ["In our tests this functional took one or more elements, which it isn't run on, to energies that seem too low by over 0.1 eV per atom. A compound could do the same."], "values": {"formation energy": -0.939}, "volume_above_measured_percent": -0.4}, {"method": "r²SCAN+D3", "program": "our DFT code", "values": {"formation energy": -0.924}, "volume_above_measured_percent": 0.0, "vCPU_hours": 0.21, "longest_run": "Our DFT code, r²SCAN+D3 single point (4 atoms, 400 k-points, spin-polarised, light settings): 29 s on 4 vCPUs (Intel Xeon)"}, {"method": "SCAN", "program": "VASP 6.6.1", "values": {"formation energy": -0.846}, "volume_above_measured_percent": 0.0}], "hybrid functionals": [{"method": "HSE06+D3", "program": "our DFT code", "values": {"formation energy": -1.0}, "volume_above_measured_percent": -3.2, "vCPU_hours": 0.85, "longest_run": "Our DFT code, HSE06+D3 relaxation (4 atoms, 256 k-points, 7 steps): 2.6 min on 16 vCPUs (AMD EPYC)"}, {"method": "PBE0", "program": "our DFT code", "values": {"formation energy": -0.882}, "volume_above_measured_percent": 1.0, "vCPU_hours": 1.0, "longest_run": "Our DFT code, PBE0 relaxation (4 atoms, 256 k-points, 6 steps): 2.9 min on 16 vCPUs (AMD EPYC)"}, {"method": "r²SCAN0", "program": "our DFT code", "values": {"formation energy": -0.908}, "volume_above_measured_percent": 0.6, "vCPU_hours": 3.3, "longest_run": "Our DFT code, r²SCAN0 relaxation (4 atoms, 256 k-points, 6 steps): 11 min on 16 vCPUs (Intel Xeon)"}, {"method": "r²SCANh", "program": "our DFT code", "values": {"formation energy": -0.9}, "volume_above_measured_percent": 1.1, "vCPU_hours": 1.2, "longest_run": "Our DFT code, r²SCANh relaxation (4 atoms, 256 k-points, 5 steps): 3.8 min on 16 vCPUs (AMD EPYC)"}], "the RPA": [{"method": "RPA", "program": "VASP 6.6.1", "structure_from": "r²SCAN", "uncertainty_of_the_calculation": {"formation energy": 0.09}, "notes": ["The RPA's orbitals, r²SCAN's and not PBEsol's, were chosen here partly because they matched measured energies and volumes slightly better, in tests that may have included this crystal."], "values": {"formation energy": -0.85}}]}, "without_a_value": [{"methods": ["HSE06 in VASP"], "why": "Our set-up doesn't run it."}, {"methods": ["r²SCAN in ABINIT"], "why": "Our set-up doesn't run it."}, {"methods": ["r²SCAN-L in VASP"], "why": "Our set-up doesn't run it."}, {"methods": ["AFQMC on cohesion, on r²SCAN in our DFT code"], "why": "Our set-up doesn't run it: AFQMC isn't set up for Er, for want of an atomic dataset with which its Hartree–Fock and RPA parts are known to be sound."}, {"methods": ["diffusion Monte Carlo on cohesion, on r²SCAN in our DFT code"], "why": "Our set-up doesn't run it: This tool has no energy for a free atom of Er."}]}